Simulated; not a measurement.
{"formula": "LaAuS2", "space_group": "P2_1/m", "property": "spin–orbit splittings at the band edges", "method": {"name": "r²SCAN with spin–orbit coupling", "program": "dft", "known_error": "In our tests on 11 semiconductors with no atom heavier than tellurium, r²SCAN's split-off energies were typically 5% under the measured ones (in Carrier and Wei, arXiv:cond-mat/0403409), while its gaps are usually too narrow, and its spin splittings have had only one test against measurement (Sakano et al., arXiv:1205.3005)."}, "notes": ["The bands, and so the gap, were made self-consistent with spin–orbit coupling, with no atom moved.", "The crystal has an inversion, which with time reversal keeps every level twofold, so no band's spins are split.", "Coordinates of k are in the reciprocal axes of the conventional cell.", "The remaining notes are on the crystal's structure and ground state.", "The gap in r²SCAN+rVV10 is typically 20 to 30% too narrow, by our tests."], "caution": "The crystal's structure or ground state is in some doubt; see the notes after the results.", "structure": {"cell": {"a": 4.414, "b": 5.676, "c": 8.832, "beta": 88.1}, "sites": [["La", "2e", 0.2339, 0.25, 0.6387], ["Au", "2a", 0, 0, 0], ["S", "2e", 0.7539, 0.25, 0.4249], ["S", "2e", 0.7172, 0.25, 0.8525]], "relaxed_in": "r²SCAN+rVV10", "starting_structure": "a calculated one from the Alexandria database"}, "values": {"r²SCAN_gap_without_the_coupling_eV": 1.31, "r²SCAN_gap_with_the_coupling_eV": 1.21, "valence_top_at": "near k = (0.48, 0, −0.27)", "conduction_bottom_at": "Γ", "valence_spin_splitting_meV": 0, "valence_spin_splitting_coefficient_α_eV_Å": 0, "conduction_spin_splitting_meV": 0, "conduction_spin_splitting_coefficient_α_eV_Å": 0}, "ground_state": {"method": "r²SCAN+rVV10", "program": "dft", "energy_above_hull_meV_per_atom": 140, "magnetic_order": "none"}, "notes_on_the_results": {"notes": ["Without the coupling, neither edge is a threefold level that lies clear of the other bands, so no split-off energy is given.", "The remaining notes are on the crystal's structure and ground state.", "The crystal's relaxation moved far from the starting structure.", "Another structure of this formula, one from Alexandria in space group Pnnm, lies 82 meV per atom below the crystal."]}, "run_times": {"this_property": ["r²SCAN single point, 2 runs (8 atoms): 7 s (40 k-points) and 16 s (180 k-points) on 4 vCPUs (Intel Xeon).", "r²SCAN single point with band energies, 3 runs (8 atoms, 40 k-points): from 8 s (bands at 10 k-points) to 14 s (bands at 95 k-points) on 4 vCPUs (Intel Xeon), summing to 33 s.", "r²SCAN+SOC single point with band energies (8 atoms, 40 k-points, with a search for the band edges over many further k-points): 11 s on 16 vCPUs (Intel Xeon).", "Together these used 6.7 vCPU-minutes."]}}